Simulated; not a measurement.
{"material": "amorphous Ge₄₈Si₁₆S₃₆", "nominal_atomic_percent": {"Ge": 48.0, "S": 36.0, "Si": 16.0}, "how_its_cells_were_made": "A learned potential (a NEP) cooled 6 melts of about 100 atoms (starting temperature 1200 K) at 0.7 K/ps, under 0.3 GPa, and another, PET-MAD, annealed them. VASP, in r²SCAN+rVV10 without spin, then relaxed each glass's atoms and volume at 0 K. The melts were cooled under a load, which was chosen to bring six trial glasses near their measured densities. So fast a quench leaves more disorder than a real glass has, and the composition may really crystallise or unmix.", "cell": "Number 2 of 6. One cell's values scatter about the glass's.", "atoms_in_the_cell": {"Ge": 48, "S": 36, "Si": 16}, "structure": {"method": "A learned potential's quench, last relaxed in r²SCAN+rVV10 by our DFT code.", "cubic_cell_side_angstrom": 13.264, "positions_angstrom": {"Ge": [[10.05, 9.68, 2.13], [2.8, 7.23, 6.71], [9.9, 2.84, 12.61], [11.09, 4.95, 11.91], [4.11, 2.74, 6.6], [4.49, 8.91, 3.53], [2.47, 5.89, 4.52], [8.41, 13.01, 12.5], [2.99, 1.23, 13.11], [5.11, 1.7, 1.08], [7.94, 10.63, 7.72], [6.14, 1.62, 5.93], [6.18, 10.42, 10.5], [11.11, 7.71, 3.13], [6.74, 13.12, 1.03], [7.44, 3.0, 4.35], [10.69, 0.38, 13.04], [6.22, 7.89, 9.48], [7.55, 12.62, 3.3], [11.34, 10.58, 5.88], [0.18, 4.53, 12.63], [7.81, 1.93, 7.64], [3.09, 9.28, 5.45], [4.06, 2.78, 10.24], [11.88, 5.85, 6.72], [5.74, 5.24, 12.66], [11.8, 13.21, 1.93], [1.91, 6.29, 0.53], [7.62, 5.05, 5.81], [11.68, 11.11, 3.26], [7.06, 4.19, 8.04], [8.14, 10.27, 3.51], [10.89, 7.97, 5.57], [9.93, 9.41, 12.93], [8.23, 4.38, 10.08], [9.55, 6.96, 12.29], [6.82, 8.3, 4.09], [5.67, 2.82, 12.16], [9.15, 1.14, 4.14], [8.56, 10.69, 11.3], [5.62, 3.47, 2.76], [7.88, 2.05, 11.19], [4.08, 4.08, 4.62], [7.37, 6.38, 11.15], [3.99, 10.94, 2.3], [3.5, 6.98, 2.47], [0.82, 0.99, 1.52], [9.06, 5.81, 1.12]], "S": [[8.3, 3.7, 0.81], [0.38, 5.14, 4.1], [12.85, 3.17, 1.26], [10.63, 1.76, 2.64], [3.52, 10.21, 8.88], [4.17, 0.66, 9.34], [0.4, 11.18, 9.53], [1.84, 10.83, 1.53], [5.43, 5.84, 5.32], [0.34, 2.53, 11.5], [10.29, 4.24, 5.83], [1.02, 1.98, 8.31], [12.11, 9.93, 12.5], [1.12, 5.22, 9.53], [11.79, 13.21, 11.09], [10.58, 5.56, 2.66], [13.12, 7.96, 2.04], [11.22, 2.73, 8.83], [2.19, 12.66, 6.62], [5.66, 11.34, 6.45], [1.36, 1.8, 3.65], [10.19, 10.42, 9.64], [5.83, 9.68, 12.76], [2.66, 4.2, 1.5], [3.45, 5.55, 12.01], [10.76, 6.44, 8.68], [7.17, 7.09, 2.05], [0.83, 8.05, 7.75], [3.89, 12.76, 3.7], [3.7, 12.42, 12.25], [0.93, 9.6, 4.89], [1.86, 8.33, 11.06], [8.96, 10.96, 5.63], [10.61, 0.74, 5.9], [7.84, 0.61, 9.43], [7.81, 8.25, 7.67]], "Si": [[5.48, 5.69, 1.8], [1.66, 3.16, 9.98], [5.11, 11.52, 0.29], [8.44, 7.36, 5.72], [10.06, 2.49, 7.02], [5.7, 12.83, 4.8], [2.86, 1.11, 7.74], [4.29, 6.54, 8.53], [4.75, 4.22, 8.38], [10.55, 4.6, 9.64], [2.69, 6.53, 10.24], [0.44, 9.88, 2.83], [1.03, 3.66, 2.76], [3.54, 11.06, 6.92], [1.53, 9.39, 9.22], [11.89, 11.12, 10.75]]}}, "density": {"method": "The volume that VASP's r²SCAN+rVV10 gave after the learned potential's quench.", "known_error": "It was about 4% under the measured density in 32 chalcogenide glasses and films.", "g_per_cm3": 3.62}, "thermal_conductivity": {"method": "Calculated by the harmonic theory of Allen and Feldman, in r²SCAN+rVV10 without spin, by our plane-wave PAW DFT code. That relaxed the cell's atoms again at its volume, to 0.003 eV/Å, and found its force constants by perturbation theory, at 300 eV and Γ. They were interpolated to 4×4×4 wavevectors. The long-ranged forces of the Born charges are left out in this cell, where the filled and empty levels at that k-point, which may be a defect's, lie within 0.5 eV, and the levels there are smeared by 0.05 eV. A mode's diffusivity sums its couplings to the others by the heat flux, and we gave that sum's delta function a Gaussian's standard deviation of 0.64 meV, which is four spacings of the lower half of the modes. The modes have Bose–Einstein statistics, and the structure is frozen at every temperature. Anharmonicity, the long free paths of sound waves, any electrons' heat and a film's interfaces are left out.", "known_error": "It usually reads low, and it failed its check on changes. For about 35 chalcogenide glasses and films at room temperature, it gave a median of about 0.75 of the measured value, and 0.6 to 1.15 for eight in ten. Most bulk selenides read about 0.7, as did Ge₂Sb₂Te₅, the best-measured film, while one laboratory's films and two Te-rich glasses mostly read high. It followed the changes among bulk Ge–Ga–Se glasses, but among like tellurides it did worse than assuming none. Other temperatures are unchecked, and many such glasses soften or crystallise below 600 K.", "at_300_k_w_per_m_k": 0.287, "along_x_y_and_z_at_300_k_w_per_m_k": [0.269, 0.29, 0.303], "by_temperature_w_per_m_k": {"100 K": 0.234, "150 K": 0.263, "200 K": 0.276, "250 K": 0.283, "300 K": 0.287, "400 K": 0.291, "500 K": 0.293, "600 K": 0.295}}, "run_times": ["r²SCAN+rVV10 relaxation, perturbation theory and Allen–Feldman sums in our DFT code (100 atoms): 485 s on 16 vCPUs (AMD EPYC)."]}